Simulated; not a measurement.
{"step": "Mo((CH3)3CN)2(N(CH3)2)2* → Mo((CH3)3CN)2(N(CH3)2)* + N(CH3)2*", "covered_by": "NH*, 8 in the cell, or 4.6 a nm²", "face": "Mo(110)", "about": "Part of a network of reactions for the thermal atomic layer deposition of Mo on itself. The slab was cut from the crystal at rev-vdW-DF2's lattice (a = 3.149 Å), and is 6.7 Å thick, with its lowest 50% of atoms held. In rev-vdW-DF2's tests of this slab with Cl, CO and an adatom, a finer k-mesh than the energies' moved an energy of adsorption by up to 0.03 eV (1.5%), a wider cell (where the site was the same) by 0.02 eV (0.8%), and more held layers by 0.02 eV (0.9%), where the percentages are of those energies' mean size. ", "method": "Plane-wave PAW DFT in our DFT code. rev-vdW-DF2 made the structures and vibrations, from starts that learned potentials proposed, and r²SCAN+rVV10, optB88-vdW and RPBE are single points on those structures. optB88-vdW is close kin to rev-vdW-DF2, so their agreement shows little. RPBE has no dispersion, so it binds large fragments too weakly, to the slab and to each other. A star marks what is adsorbed. Energies are electronic, with no zero-point energy unless they say so. PET-MAD ran with D3 dispersion. The slab is Mo100, with its lowest 50 atoms held, in a cell of 1.75 nm² by 25 Å, with a dipole correction. Its k-mesh is 2×2 shifted for structures and 3×3 for energies, which are extrapolated from a Gaussian smearing of 0.2 eV. Each energy had a search for lower electronic states. rev-vdW-DF2's also tested for a magnet, and the other methods have spin only where it found one. In a bond or a structure the slab's atoms are marked (s) and the layer's (l), and z is from the slab's highest atom under the layer alone. Atoms count as bonded within 1.22 times the sum of their covalent radii plus 0.1 Å, and hollows of different stacking aren't told apart. Wavenumbers are with the slab held still, so by the reduced mass the stretch of a bond to one of its atoms is too low, by up to about half where that atom is much the lighter. The layer is held still too, so the stretch of a heavy atom's bond to one of its light atoms can be several times too low. The layer's copies are spectators, and whatever the equation names is added to them. Every structure has that same count, which stay whole on the slab but are arranged anew, and its energy is taken against the layer alone, as its own search arranged it, which needn't be the lowest way. What is added can squeeze the spectators into the rest of a small cell, which can cost more than on a wide face at this coverage. Only a metal atom that is added, bare or in a complex, may bond to spectators, and not if one of its ligands is their like. Any other bond to one counts as another species, and so as another step. Whether such a layer would form, or last at a process's temperature, isn't tested here. Each reactant and product is at its lowest found, in a cell of its own with the whole layer. But Mo((CH3)3CN)2(N(CH3)2)2* was sought by landing the free molecule, so a lower form may lie behind a barrier. A path may pass through such a form, and the values still count from the given one.", "the_layer_alone_in_rev-vdW-DF2": {"copies_by_their_bonds": {"N to 3 Mo": 6, "N to 4 Mo": 2}}, "search": "The learned potential PET-MAD began 18 scans and 40 guesses with the bonds half made, tried tops in 112 further arrangements of the spectators, and refined the lowest. DFT tried 3 of its lowest paths, and a lower one may exist. Moves between sites, of the spectators too, are taken to be faster than the step.", "known_errors": ["Against 15 barriers of small molecules on Ru, Rh, Ir and NiAl, derived from measurements (three are those of functionals that match molecular beams, one of them RPBE), the mean absolute error was 0.41 eV (46% of the mean size) in rev-vdW-DF2, 0.50 (55%) in r²SCAN+rVV10, 0.35 (39%) in optB88-vdW and 0.16 (18%) in RPBE. On average rev-vdW-DF2 put the 7 from the gas 0.56 eV (77%) too low, the 5 splittings on the surface 0.29 eV (31%) too low and the 3 recombinations 0.28 eV (22%) too high. In rev-vdW-DF2, 29 differences between them of over 0.2 eV (0.87 on average) were 58% off, and 86% had the right sign. So rev-vdW-DF2 missed our pass mark (0.2 eV and 25%, with differences under 50% off and 85% right in sign). RPBE met it. Trends between faces are barely tested. No measured case had a halogen, a precursor or a large ligand, or was on Mo or a silicide.", "In all 26 whole reactions that were checked against tabulated enthalpies (of metal halides, carbonyls and RuO₄), all four methods put the way from the gaseous precursor to the film too far uphill, by a mean 1.6 to 1.9 eV a molecule (47% to 57% of the mean size). Their spread doesn't show this error, and how it's shared among the steps is unknown.", "That check is of clean faces. Among spectators only two values were checked, water's binding among O on Ru and CO's barrier to burning among O on Rh (with 0.44 of a layer, against the measured 0.5), and the mean absolute error was 0.18 eV (20% of the mean size) in rev-vdW-DF2, 0.33 (37%) in r²SCAN+rVV10, 0.18 (21%) in optB88-vdW and 0.27 (30%) in RPBE. These are too few for a pass.", "A lower arrangement may exist. A fragment that is no step's reactant has seldom had such a start.", "Of 161 random states and tops on covered faces, a search twice as long from another seed found one lower by over 0.1 eV for 29 (18%), by 1.12 eV at most, and only a higher one for 25. It found one for 1 of the 2 that had none.", "In 14 random cases with no spin in the narrower cells, VASP's r²SCAN+rVV10 gave the saddles' heights over their two ends within 0.008 eV of this program's on average (1.0% of their mean size), and 0.04 eV at worst."], "outcome": "The top is a saddle that was converged on DFT's forces, with a negative curvature along its mode. DFT relaxations from its two sides gave the structures before and after it. Those could stop at 0.05 eV/Å, so either may be a shelf and no true minimum.", "top_above_the_reactants_eV": {"covered": {"rev-vdW-DF2": 0.41, "r²SCAN+rVV10": 0.44, "optB88-vdW": 0.34, "RPBE": 0.3, "range": "0.14 eV, 38% of their mean size (0.10 eV without RPBE)"}, "clean": {"rev-vdW-DF2": 0.71, "r²SCAN+rVV10": 0.74, "optB88-vdW": 0.68, "RPBE": 0.64}}, "top_above_the_free_molecule_eV": {"covered": {"rev-vdW-DF2": -3.1, "r²SCAN+rVV10": -3.54, "optB88-vdW": -3.23, "RPBE": 1.3, "range": "4.84 eV, 173% of their mean size (0.44 eV without RPBE)", "signs": "differ, but only by RPBE's"}, "clean": {"rev-vdW-DF2": -3.97, "r²SCAN+rVV10": -4.54, "optB88-vdW": -4.01, "RPBE": 0.21}}, "rise_of_the_top_from_the_clean_face_eV": {"rev-vdW-DF2": 0.87, "r²SCAN+rVV10": 1.0, "optB88-vdW": 0.78, "RPBE": 1.09, "range": "0.31 eV, 33% of their mean size (0.22 eV without RPBE)", "signs": "agree"}, "entrance": "PET-MAD pressed the molecule through the layer onto the slab and lifted it off in several ways, and DFT relaxed only the highest point of the lowest one or two, with the height of its centre held and springs that keep its bonds from stretching far, which can raise it. A point whose layer then moved by over 0.8 Å is passed over, so the easiest way in may be lower. It lay 3.7 Å from the slab, and at -0.34 eV against the free molecule in rev-vdW-DF2. So no clear barrier over the gas was seen, but the potential may hide one further in. The layer moved by up to 0.3 Å in that relaxation, so a point further in may lie higher.", "rates": {"about": "By transition-state theory, at kT/h over the highest in free energy of the top and the two sides, with no tunnelling, diffusion or count of equivalent paths. Where two fragments meet, a constant is per site, and is to be multiplied by both coverages. The adsorbate's atoms vibrate harmonically on a rigid slab, with imaginary modes and those under 50 cm⁻¹ raised to that, which understates the entropy of what is loosely bound. They leave out the layer's own vibrations and the entropy of its arrangements. The products apart have no energy here, so no rise to them is counted.", "°C": [200, 300, 400], "forward": {"rev-vdW-DF2_zero_point_change_to_the_top_eV": -0.03, "rev-vdW-DF2_prefactor_over_the_top_at_300_°C_per_s": "8.6e+12", "log10_rate_constant_per_s": {"rev-vdW-DF2": [8.8, 9.6, 10.1], "r²SCAN+rVV10": [8.5, 9.3, 9.9], "optB88-vdW": [9.6, 10.2, 10.6], "RPBE": [10.0, 10.6, 11.0], "range": [1.5, 1.3, 1.1], "range_without_RPBE": [1.1, 0.9, 0.7]}}, "from_the_gas": {"about": "Of an ideal gas that is trapped at every collision, and then either leaves or takes this step, on 15 sites a nm². It assumes a free way to where the path begins, which may be a ready hole in the layer, so the real chance may be orders of magnitude lower.", "collisions_per_site_and_s_at_10_Pa": [4500.0, 4100.0, 3700.0], "log10_chance_per_collision_if_the_way_in_is_free": {"rev-vdW-DF2": [0.0, 0.0, 0.0], "r²SCAN+rVV10": [0.0, 0.0, 0.0], "optB88-vdW": [0.0, 0.0, 0.0], "RPBE": [-25.4, -23.0, -21.2], "range": [25.4, 23.0, 21.2], "range_without_RPBE": [0.0, 0.0, 0.0]}}}, "in_rev-vdW-DF2": {"apart": {"Mo((CH3)3CN)2(N(CH3)2)2*": "Mo to 4 Mo; N to 1 Mo (×4)"}, "along_the_path": {"before": {"eV_against_the_top_on_the_structures_mesh": -0.43, "parting_Mo1–N43_Å": 2.19, "bonded": "Mo to 4 Mo; N to 1 Mo (×4)"}, "top": {"eV_against_the_top_on_the_structures_mesh": 0.0, "parting_Mo1–N43_Å": 2.64, "bonded": "Mo to 4 Mo; N to 1 Mo (×3); N to 2 Mo"}, "after": {"eV_against_the_top_on_the_structures_mesh": -0.2, "parting_Mo1–N43_Å": 3.31, "bonded": "Mo to 4 Mo; N to 1 Mo (×3); N to 2 Mo; H to 1 Mo"}}, "at_the_top": {"bonds_to_the_slab_Å": {"Mo1–Mo(s)": [2.63, 2.71, 2.82, 2.83], "N15–Mo(s)": [2.01], "N29–Mo(s)": [2.02], "N34–Mo(s)": [2.2], "N43–Mo(s)": [2.26, 2.62]}, "own_bonds_Å": {"C2–C6": 1.54, "C6–C7": 1.54, "C6–C11": 1.55, "Mo1–N15": 2.04, "C6–N15": 1.49, "C16–C20": 1.54, "C20–C21": 1.54, "C20–C25": 1.54, "Mo1–N29": 2.04, "C20–N29": 1.49, "Mo1–N34": 2.17, "C30–N34": 1.46, "N34–C35": 1.46, "Mo1–N43": 2.64, "C39–N43": 1.47, "N43–C44": 1.47}, "bader_charge_e": -1.75, "bader_charges_e": {"Mo1": 1.09, "C2": 0.01, "C6": 0.35, "C7": 0.01, "C11": 0.01, "N15": -1.13, "C16": 0.01, "C20": 0.36, "C21": 0.01, "C25": 0.01, "N29": -1.13, "C30": 0.29, "N34": -1.08, "C35": 0.29, "C39": 0.3, "N43": -1.1, "C44": 0.29}, "work_function_eV": {"the_layer_alone": 3.69, "with_it": 3.0}, "wavenumbers_cm-1": "202i 70 77 83 91 93 101 111 125 130 152 183 189 190 193 195 204 214 218 225 227 235 246 253 258 263 271 275 286 295 300 305 337 345 358 365 372 381 406 410 435 482 488 499 522 526 528 530 546 762 767 879 880 884 885 897 898 914 918 925 937 993 994 1003 1004 1008 1012 1058 1070 1098 1109 1114 1126 1139 1141 1166 1167 1177 1180 1187 1191 1318 1321 1326 1329 1345 1354 1356 1356 1357 1379 1396 1398 1400 1401 1412 1413 1417 1418 1420 1425 1427 1432 1435 1436 1443 1449 1454 1463 1471 1480 2793 2807 2821 2831 2861 2870 2873 2875 2880 2889 2897 2903 2905 2929 2931 2936 2943 2965 2968 2977 2979 2988 2990 2992 2996 2999 3047 3054 3055 3058", "to_the_nearest_spectators_Å": ["H47–H(l) 2.13", "H4–H(l) 2.26", "H17–H(l) 2.27"], "structure_Å": "Mo1 0.00 0.00 2.03; C2 -2.52 3.16 3.51; H3 -3.10 3.46 4.39; H4 -3.06 3.52 2.61; H5 -1.55 3.66 3.57; C6 -2.41 1.62 3.45; C7 -1.68 1.13 4.71; H8 -1.62 0.03 4.73; H9 -2.20 1.45 5.63; H10 -0.65 1.52 4.75; C11 -3.88 1.14 3.48; H12 -3.99 0.08 3.71; H13 -4.37 1.34 2.51; H14 -4.43 1.70 4.25; N15 -1.67 1.16 2.24; C16 3.78 -1.45 3.49; H17 3.96 -0.38 3.60; H18 4.27 -1.81 2.56; H19 4.26 -1.96 4.34; C20 2.28 -1.81 3.45; C21 2.25 -3.36 3.47; H22 1.26 -3.77 3.68; H23 2.94 -3.72 4.25; H24 2.60 -3.76 2.50; C25 1.60 -1.27 4.72; H26 2.08 -1.66 5.62; H27 0.54 -1.56 4.75; H28 1.65 -0.17 4.75; N29 1.60 -1.25 2.25; C30 0.75 3.01 2.69; H31 0.63 2.99 3.79; H32 -0.23 3.22 2.24; H33 1.45 3.84 2.45; N34 1.28 1.75 2.18; C35 2.63 1.63 2.71; H36 2.64 1.55 3.82; H37 3.23 2.54 2.44; H38 3.12 0.74 2.29; C39 -0.91 -3.18 2.56; H40 0.06 -3.46 2.09; H41 -1.54 -4.09 2.65; H42 -0.66 -2.84 3.59; N43 -1.57 -2.11 1.81; C44 -2.78 -1.74 2.54; H45 -2.53 -1.38 3.56; H46 -3.30 -0.89 2.05; H47 -3.49 -2.58 2.66; Mo(s) -1.69 1.38 0.24; Mo(s) -0.85 -1.21 -0.14; Mo(s) 1.07 1.44 0.01; Mo(s) 1.83 -1.20 0.25; Mo(s) -2.58 -3.68 -0.03; H(l) -3.96 -4.62 2.30; H(l) -2.00 5.47 2.21; H(l) 5.55 0.14 2.06"}}, "notes": ["In RPBE the reactant lies above the free molecule at this structure, so barriers and rates from that state mean little there."], "run_times": ["a search for a fragment's layers with the learned potential PET-MAD (158 atoms): 1,638 s on 16 vCPUs (AMD EPYC).", "anneals by molecular dynamics, and relaxations with a learned potential, and not DFT (116 atoms): 90 s on one shared H100.", "relaxations with a learned potential, and not DFT (116 atoms): 1 s on one shared H100.", "rev-vdW-DF2 relaxation of a slab in our DFT code, 4 runs (116 atoms): 128 to 155 s each on 16 vCPUs (AMD EPYC).", "rev-vdW-DF2 single point on a slab in our DFT code, with a search for lower electronic states, 3 runs (116 atoms): 83 to 622 s each on 16 vCPUs (AMD EPYC).", "a search for a fragment's poses with the learned potential PET-MAD (147 atoms): 1,526 s on 16 vCPUs (AMD EPYC).", "a search for a step's saddles with the learned potential PET-MAD, 2 runs (147 to 163 atoms): 1,237 to 1,722 s each on 16 vCPUs (AMD EPYC).", "a search for a fragment's poses among spectators with the learned potential PET-MAD (163 atoms): 1,657 s on 16 vCPUs (AMD EPYC).", "rev-vdW-DF2 search for a saddle and its ends in our DFT code, with the learned potential PET-MAD choosing the steps (163 atoms): 3,166 s on 16 vCPUs (Intel Xeon).", "r²SCAN+rVV10 single point on a slab in our DFT code, with a search for lower electronic states, 2 runs (116 to 163 atoms): 313 to 386 s each on 16 vCPUs (AMD EPYC).", "optB88-vdW single point on a slab in our DFT code, with a search for lower electronic states, 2 runs (116 to 163 atoms): 137 to 186 s each on 16 vCPUs (AMD EPYC).", "RPBE single point on a slab in our DFT code, with a search for lower electronic states, 2 runs (116 to 163 atoms): 105 to 152 s each on 16 vCPUs (AMD EPYC, Intel Xeon).", "a run of our DFT code that needed more memory (163 atoms): 290 s on 16 vCPUs (AMD EPYC).", "rev-vdW-DF2 single point on a slab in our DFT code, with a search for lower electronic states (163 atoms): 1,274 s on 32 vCPUs (Intel Xeon).", "rev-vdW-DF2 force constants of an adsorbate by finite differences in our DFT code, 8 runs (163 atoms): 1,353 to 4,319 s each on 16 vCPUs (AMD EPYC, Intel Xeon)."]}